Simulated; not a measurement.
{"material": "amorphous Al₈₈Hf₁₂ oxide", "nominal_atomic_percent": {"Al": 34.38, "Hf": 4.69, "O": 60.94}, "how_its_cells_were_made": "The learned potential PET-MAD-S 1.6 cooled 6 melts of about 99 atoms (starting temperature 3000 to 3400 K) at 67 to 75 K/ps, with its pressure corrected to DFT's, to 45% of their starting temperature, and then to 300 K in a few ps. VASP, in r²SCAN+rVV10 without spin, then relaxed each glass's atoms and volume at 0 K. Springs kept the hot anions from pairing. So fast a quench leaves more disorder than a real glass has, and the composition may really crystallise or unmix.", "cell": "Number 2 of 6. One cell's values scatter about the glass's.", "atoms_in_the_cell": {"Al": 34, "Hf": 4, "O": 59}, "structure": {"method": "A learned potential's quench, last relaxed in r²SCAN+rVV10 by our DFT code.", "cubic_cell_side_angstrom": 10.325, "positions_angstrom": {"Al": [[7.98, 6.9, 7.84], [5.44, 9.62, 3.37], [9.33, 0.1, 1.1], [8.24, 3.48, 5.62], [0.05, 6.84, 9.65], [10.25, 2.43, 3.46], [1.13, 1.88, 0.97], [6.64, 0.67, 9.72], [8.01, 0.84, 3.77], [1.65, 4.56, 3.83], [1.64, 9.42, 9.84], [7.76, 8.48, 0.16], [3.75, 2.98, 7.09], [7.02, 0.96, 6.82], [5.58, 1.61, 2.25], [9.64, 4.58, 1.35], [7.06, 5.33, 0.81], [2.03, 6.29, 0.98], [9.9, 0.42, 7.82], [5.13, 7.9, 0.56], [7.18, 5.78, 3.69], [4.06, 6.77, 2.83], [4.27, 5.7, 9.62], [0.35, 6.54, 6.56], [9.29, 8.24, 3.16], [4.53, 7.8, 5.66], [1.75, 3.68, 9.46], [0.73, 2.78, 6.57], [4.94, 4.02, 4.07], [5.33, 8.83, 8.24], [5.53, 3.34, 9.33], [3.81, 1.2, 9.83], [5.89, 4.95, 6.72], [1.67, 7.4, 4.45]], "Hf": [[8.58, 3.53, 8.54], [2.77, 1.52, 4.2], [2.16, 9.87, 6.56], [7.73, 8.74, 5.59]], "O": [[2.02, 3.39, 7.69], [0.37, 3.37, 0.31], [4.02, 8.94, 6.94], [9.77, 1.98, 8.6], [5.28, 1.42, 0.5], [3.89, 6.64, 0.99], [2.37, 5.88, 2.72], [4.87, 8.4, 2.26], [7.99, 7.31, 3.95], [0.59, 7.86, 3.23], [7.19, 4.77, 5.15], [8.01, 5.08, 2.28], [4.33, 0.72, 3.17], [8.79, 2.3, 4.49], [6.85, 0.51, 5.16], [9.63, 3.85, 6.66], [5.54, 4.63, 0.22], [9.2, 1.38, 2.29], [7.06, 2.46, 9.43], [7.35, 5.24, 7.83], [2.53, 2.26, 0.0], [5.12, 6.35, 6.2], [8.46, 10.21, 7.02], [6.0, 0.27, 8.08], [8.92, 9.67, 4.17], [0.66, 1.02, 6.55], [1.5, 7.75, 10.25], [0.29, 5.92, 8.2], [8.88, 8.77, 1.53], [8.26, 0.0, 10.04], [0.67, 0.22, 0.52], [4.76, 4.56, 8.2], [3.25, 1.5, 6.19], [8.76, 7.55, 9.33], [1.41, 1.72, 2.67], [6.75, 0.29, 2.58], [6.77, 8.12, 7.4], [6.09, 9.23, 10.1], [3.42, 7.53, 4.34], [4.88, 3.67, 5.86], [5.82, 8.64, 4.78], [0.24, 5.96, 0.84], [8.45, 4.65, 10.25], [2.16, 10.03, 4.64], [2.59, 5.12, 9.95], [9.02, 7.24, 6.45], [0.82, 9.58, 8.31], [1.34, 8.0, 6.15], [3.29, 9.92, 9.63], [1.12, 2.93, 4.84], [5.95, 3.02, 3.09], [6.76, 7.05, 0.74], [3.25, 3.63, 3.76], [4.75, 7.35, 9.15], [5.39, 5.67, 3.37], [1.15, 5.75, 5.13], [0.15, 4.09, 2.86], [7.35, 2.68, 6.93], [4.4, 2.21, 8.56]]}}, "density": {"method": "The volume that VASP's r²SCAN+rVV10 gave after the learned potential's quench.", "known_error": "It was 4% from the measured density (root mean square) in 45 oxide glasses and dense films.", "g_per_cm3": 3.89}, "thermal_conductivity": {"method": "Calculated by the harmonic theory of Allen and Feldman, in r²SCAN+rVV10 without spin, by our plane-wave PAW DFT code. That relaxed the cell's atoms again at its volume, to 0.003 eV/Å, and found its force constants by perturbation theory, at 500 eV and Γ. They were interpolated to 4×4×4 wavevectors, with the long-ranged forces of the Born charges. A mode's diffusivity sums its couplings to the others by the heat flux, and we gave that sum's delta function a Gaussian's standard deviation of 1.5 meV, which is four spacings of the lower half of the modes. The modes have Bose–Einstein statistics, and the structure is frozen at every temperature. Anharmonicity, the long free paths of sound waves, any electrons' heat and a film's interfaces are left out.", "known_error": "It usually reads low, and it failed its check on films. For about 55 bulk oxide glasses at room temperature, it gave a median 0.8 of the measured value, and 0.65 to 1.1 for eight in ten. About a quarter of those were measured as diffusivities, which we multiplied by our own heat capacities. For 19 oxide and nitride films the median was 0.8 too, but that range was 0.5 to 1.6, and it predicted the changes between one laboratory's films no better than assuming none. In–Zn and In–Ga–Zn oxides read 0.45 to 0.75, and no oxide of Hf or Zr could be checked. Other temperatures are nearly unchecked, and the cold values can be much lower still, as Si₃N₄'s was at 100 K.", "at_300_k_w_per_m_k": 1.24, "along_x_y_and_z_at_300_k_w_per_m_k": [1.24, 1.22, 1.25], "by_temperature_w_per_m_k": {"100 K": 0.464, "150 K": 0.739, "200 K": 0.955, "250 K": 1.12, "300 K": 1.24, "400 K": 1.39, "500 K": 1.48, "600 K": 1.54}}, "dielectric_response": {"method": "Perturbation theory in r²SCAN+rVV10 by our DFT code, on a shifted 2×2×2 mesh, with the ions' part from the harmonic modes at Γ. One soft mode can dominate that part in a cell.", "known_error": "These weren't themselves checked against measurements. In 356 oxide cells both constants were a median 2% above those of a method in VASP, whose static constant erred by about 25% against measured oxides. That one was 1.6 to 1.8 times too high for five of nine films with much La or Zr, and only 0.4 to 0.6 of the four highest measured constants, those of Nb₂O₅, SrTa₂O₆, LaLuO₃ and a bismuth borate.", "electronic_dielectric_constant": 2.92, "static_dielectric_constant": 9.66, "mean_born_charges_e": {"Al": 2.76, "Hf": 4.46, "O": -1.89}}, "run_times": ["r²SCAN+rVV10 relaxation, perturbation theory with a field and Allen–Feldman sums in our DFT code (97 atoms): 388 s on 16 vCPUs (AMD EPYC)."]}